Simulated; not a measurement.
{"formula": "Ti2AlN", "space_group": "P6_3/mmc", "property": "the elastic constants, and the bulk, shear and Young's moduli", "method": {"name": "small strains, starting from the crystal as relaxed in revPBE", "program": "our DFT code", "run_in": "revPBE", "as_run": ["Our DFT code strained the relaxed crystal, in revPBE."], "in_general": "The cell is strained slightly along each independent direction, its atoms are relaxed, and the elastic constants are read from the stresses, in the ground state's own method and magnetic order. The moduli are Hill's means for a dense polycrystal at 0 K. They say how a perfect crystal gives at first, and nothing of when it yields or breaks. Our DFT code, VASP or ABINIT gives the forces and stresses, and our own scripts fit the constants to them. Outside our DFT code they also relax the atoms, and they correct VASP's stress for its cutoff."}, "notes": ["Our DFT code strained the relaxed crystal, in revPBE."], "values": {"bulk_modulus_in_GPa": 150, "shear_modulus_in_GPa": 115, "Young's_modulus_in_GPa": 275}, "structure": {"cell": {"a": 3.007, "c": 13.712}, "sites": [["Ti", "4f", "1/3", "2/3", 0.5853], ["Al", "2c", "1/3", "2/3", 0.25], ["N", "2a", 0, 0, 0]], "relaxed_in": "revPBE", "starting_structure": "a calculated one from the Materials Project"}, "notes_on_the_results": {"notes": ["Elastic constants in GPa (atoms relaxed under strains of about 2%, x along a and y in the plane of a and b): C₁₁ = 301, C₁₂ = 64.5, C₁₃ = 85.4, C₃₃ = 279, C₄₄ = 122.", "A polycrystal, by Hill's mean: bulk modulus 150 GPa, shear modulus 115 GPa, Young's modulus 275 GPa, Poisson's ratio 0.19."]}, "run_times": {"this_calculation": ["Our DFT code, revPBE relaxation in a fixed cell for the elastic constants, 4 runs (8 atoms, 2,420 k-points): from 9 s (3 steps) to 44 s (4 steps) on 16 vCPUs, summing to 85 s."]}}